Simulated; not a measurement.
{"material": "amorphous Hf₀.₈Y₀.₂O₁.₃₈N₀.₃₅ on GaN", "family": "amorphous insulators on GaN and silicon carbide", "design": {"channel": "GaN", "host": "Hf", "guest": "Y", "share": 0.2, "nitrogen": 0.2}, "what": "one periodic stack of amorphous Hf₀.₈Y₀.₂O₁.₃₈N₀.₃₅ and GaN(0001), with two interfaces", "formula": "Ga120Hf32Y8H18N136O61", "method": "Quenched from the melt with the learned potential PET-MAD, and partly relaxed in r²SCAN with the channel's inner planes held. The barriers use this stack's line-up, HSE06 edges for the channel, and dielectric-dependent PBE0 edges for the vibrating glass. The channel is two mirrored halves, whose backs are capped with hydrogen and face each other across a gap.", "check_against_measurements": {"summary": "Barriers for holes were compared with 18 photoemission values from three groups, mostly of simple oxides on GaN. A change of insulator within one group's values was 0.63 eV off, against 1.03 eV for predicting no change, but among the metal oxides alone it was hardly better than predicting no change. Barriers for electrons failed the same check (1.6 eV off, no better than no change), and oxynitrides, the interface's own dipole and the other properties are unchecked.", "properties": {"barrier for holes": {"bar": "missed, with an error in a change of 0.63 eV, where 0.5 was allowed and predicting no change gives 1.03", "least_change_taken_as_resolved": "0.65 eV"}}, "failed": {"barrier for electrons": "an error in a change of 1.63 eV, against a bar of 0.50 and 1.60 for predicting no change"}}, "known_limit": "Against 12 measured cases on GaN and SiC, ten of this method's conduction edges were within about 0.8 eV, as often high as low. MgO's was about 3 eV too low, and that of an oxide of Al and Ti 1.5 eV too high. So a change in the barrier for electrons between insulators was no better than predicting none.", "caveats": ["By our own rule, a cell is partly crystallised if its cations' strongest Bragg peak is over half a perfect crystal's. Glassy ones have 0.15 to 0.4 of it, and some lie between.", "The hybrid's gaps of these glasses can miss those of real films by about 2 eV either way. Silica's is 9.9 eV against a measured 8.9 (Afanas'ev and Stesmans, 2000), and MgO's barriers on GaN are 2.3 eV for holes and 0.1 for electrons, against a measured 1.2 and 2.8 (Supardan and colleagues, 2019)."], "against_photoemission": "This very pair wasn't compared. In the check's HfO₂ on GaN, the barrier for holes is 0.31 eV above the median of 2 series of measurements (whose values span 1.3 eV). Nitrogen moves the valence edge, and this design may miss by another amount.", "quench_ps": 13.8, "partly_crystallised": false, "strongest_bragg_peak_of_the_cations": 0.299, "barriers_ev": {"electrons": 1.311, "holes": 0.299}, "r2scan_gap_at_one_k_point_ev": 2.034, "largest_force_left_ev_angstrom": 0.064, "structure_from_learned_potential": {"lattice_angstrom": [[9.567, 5.524, 0.0], [-9.567, 5.524, 0.0], [0.0, 0.0, 44.994]], "sites_fractional": [["Ga", 0.9952, 0.4965, 0.6225], ["Ga", 0.165, 0.8279, 0.6248], ["Ga", 0.9912, 0.993, 0.6243], ["Ga", 0.1651, 0.3323, 0.6153], ["Ga", 0.3277, 0.6665, 0.6219], ["Ga", 0.3325, 0.1619, 0.6256], ["Ga", 0.4935, 0.4938, 0.6257], ["Ga", 0.6576, 0.8261, 0.6239], ["Ga", 0.4952, 0.9967, 0.6238], ["Ga", 0.659, 0.3268, 0.6238], ["Ga", 0.8277, 0.6624, 0.62], ["Ga", 0.8239, 0.1558, 0.6244], ["N", 0.1589, 0.6615, 0.608], ["N", 0.3288, 0.997, 0.6097], ["N", 0.1638, 0.1623, 0.6107], ["N", 0.3315, 0.4988, 0.6081], ["N", 0.4961, 0.8327, 0.6087], ["N", 0.4939, 0.3287, 0.6098], ["N", 0.6583, 0.66, 0.6093], ["N", 0.8263, 0.9931, 0.6093], ["N", 0.6629, 0.1632, 0.6093], ["N", 0.8268, 0.4925, 0.6087], ["N", 0.9986, 0.8308, 0.609], ["N", 0.9931, 0.3259, 0.6102], ["Ga", 0.166, 0.667, 0.5654], ["Ga", 0.333, 0.9995, 0.5663], ["Ga", 0.1668, 0.1639, 0.5655], ["Ga", 0.3357, 0.5019, 0.5647], ["Ga", 0.5002, 0.8342, 0.5657], ["Ga", 0.4991, 0.3329, 0.5664], ["Ga", 0.665, 0.6661, 0.5658], ["Ga", 0.8322, 0.9988, 0.5661], ["Ga", 0.6659, 0.1661, 0.566], ["Ga", 0.832, 0.4984, 0.5654], ["Ga", 0.0008, 0.8332, 0.5658], ["Ga", 0.9971, 0.3324, 0.5651], ["N", 0.0, 0.5, 0.5516], ["N", 0.1667, 0.8333, 0.5516], ["N", 0.0, 0.0, 0.5516], ["N", 0.1667, 0.3333, 0.5516], ["N", 0.3333, 0.6667, 0.5516], ["N", 0.3333, 0.1667, 0.5516], ["N", 0.5, 0.5, 0.5516], ["N", 0.6667, 0.8333, 0.5516], ["N", 0.5, 0.0, 0.5516], ["N", 0.6667, 0.3333, 0.5516], ["N", 0.8333, 0.6667, 0.5516], ["N", 0.8333, 0.1667, 0.5516], ["Ga", 0.0, 0.5, 0.5081], ["Ga", 0.1667, 0.8333, 0.5081], ["Ga", 0.0, 0.0, 0.5081], ["Ga", 0.1667, 0.3333, 0.5081], ["Ga", 0.3333, 0.6667, 0.5081], ["Ga", 0.3333, 0.1667, 0.5081], ["Ga", 0.5, 0.5, 0.5081], ["Ga", 0.6667, 0.8333, 0.5081], ["Ga", 0.5, 0.0, 0.5081], ["Ga", 0.6667, 0.3333, 0.5081], ["Ga", 0.8333, 0.6667, 0.5081], ["Ga", 0.8333, 0.1667, 0.5081], ["N", 0.1667, 0.6667, 0.4939], ["N", 0.3333, 1.0, 0.4939], ["N", 0.1667, 0.1667, 0.4939], ["N", 0.3333, 0.5, 0.4939], ["N", 0.5, 0.8333, 0.4939], ["N", 0.5, 0.3333, 0.4939], ["N", 0.6667, 0.6667, 0.4939], ["N", 0.8333, 1.0, 0.4939], ["N", 0.6667, 0.1667, 0.4939], ["N", 0.8333, 0.5, 0.4939], ["N", 0.0, 0.8333, 0.4939], ["N", 1.0, 0.3333, 0.4939], ["Ga", 0.1667, 0.6667, 0.4504], ["Ga", 0.3333, 1.0, 0.4504], ["Ga", 0.1667, 0.1667, 0.4504], ["Ga", 0.3333, 0.5, 0.4504], ["Ga", 0.5, 0.8333, 0.4504], ["Ga", 0.5, 0.3333, 0.4504], ["Ga", 0.6667, 0.6667, 0.4504], ["Ga", 0.8333, 1.0, 0.4504], ["Ga", 0.6667, 0.1667, 0.4504], ["Ga", 0.8333, 0.5, 0.4504], ["Ga", 0.0, 0.8333, 0.4504], ["Ga", 1.0, 0.3333, 0.4504], ["N", 0.0, 0.5, 0.4362], ["N", 0.1667, 0.8333, 0.4362], ["N", 0.0, 0.0, 0.4362], ["N", 0.1667, 0.3333, 0.4362], ["N", 0.3333, 0.6667, 0.4362], ["N", 0.3333, 0.1667, 0.4362], ["N", 0.5, 0.5, 0.4362], ["N", 0.6667, 0.8333, 0.4362], ["N", 0.5, 0.0, 0.4362], ["N", 0.6667, 0.3333, 0.4362], ["N", 0.8333, 0.6667, 0.4362], ["N", 0.8333, 0.1667, 0.4362], ["Ga", 0.0, 0.5, 0.3927], ["Ga", 0.1667, 0.8333, 0.3927], ["Ga", 0.0, 0.0, 0.3927], ["Ga", 0.1667, 0.3333, 0.3927], ["Ga", 0.3333, 0.6667, 0.3927], ["Ga", 0.3333, 0.1667, 0.3927], ["Ga", 0.5, 0.5, 0.3927], ["Ga", 0.6667, 0.8333, 0.3927], ["Ga", 0.5, 0.0, 0.3927], ["Ga", 0.6667, 0.3333, 0.3927], ["Ga", 0.8333, 0.6667, 0.3927], ["Ga", 0.8333, 0.1667, 0.3927], ["N", 0.1667, 0.6667, 0.3785], ["N", 0.3333, 1.0, 0.3785], ["N", 0.1667, 0.1667, 0.3785], ["N", 0.3333, 0.5, 0.3785], ["N", 0.5, 0.8333, 0.3785], ["N", 0.5, 0.3333, 0.3785], ["N", 0.6667, 0.6667, 0.3785], ["N", 0.8333, 1.0, 0.3785], ["N", 0.6667, 0.1667, 0.3785], ["N", 0.8333, 0.5, 0.3785], ["N", 0.0, 0.8333, 0.3785], ["N", 1.0, 0.3333, 0.3785], ["H", 0.3333, 1.0, 0.3558], ["H", 0.1667, 0.1667, 0.3558], ["H", 0.3333, 0.5, 0.3558], ["H", 0.5, 0.8333, 0.3558], ["H", 0.6667, 0.6667, 0.3558], ["H", 0.6667, 0.1667, 0.3558], ["H", 0.8333, 0.5, 0.3558], ["H", 0.0, 0.8333, 0.3558], ["H", 1.0, 0.3333, 0.3558], ["Ga", 0.0057, 0.4989, 0.9992], ["Ga", 0.1702, 0.8296, 0.9997], ["Ga", 0.0086, 0.0077, 0.0002], ["Ga", 0.1771, 0.339, 0.0016], ["Ga", 0.3449, 0.6696, 0.9957], ["Ga", 0.339, 0.17, 0.9978], ["Ga", 0.5065, 0.4998, 0.0023], ["Ga", 0.6739, 0.8346, 0.0037], ["Ga", 0.5077, 0.0004, 0.9989], ["Ga", 0.6724, 0.333, 0.0024], ["Ga", 0.8366, 0.6621, 0.9995], ["Ga", 0.8402, 0.1671, 0.9991], ["N", 0.1762, 0.6658, 0.013], ["N", 0.3387, 0.9998, 0.0124], ["N", 0.1744, 0.1704, 0.0143], ["N", 0.3419, 0.5057, 0.0146], ["N", 0.5047, 0.8348, 0.014], ["N", 0.5038, 0.3316, 0.015], ["N", 0.6731, 0.6662, 0.0152], ["N", 0.8409, 0.0037, 0.0152], ["N", 0.6722, 0.1647, 0.0139], ["N", 0.84, 0.5002, 0.015], ["N", 0.004, 0.8348, 0.013], ["N", 0.006, 0.3333, 0.0139], ["Ga", 0.1684, 0.6663, 0.0567], ["Ga", 0.3342, 0.0002, 0.0567], ["Ga", 0.168, 0.1671, 0.0576], ["Ga", 0.3344, 0.5019, 0.0577], ["Ga", 0.4992, 0.8329, 0.0574], ["Ga", 0.4997, 0.3323, 0.058], ["Ga", 0.6677, 0.6661, 0.0583], ["Ga", 0.835, 0.0015, 0.0581], ["Ga", 0.6672, 0.1656, 0.0576], ["Ga", 0.8348, 0.5006, 0.058], ["Ga", 0.0006, 0.8336, 0.0571], ["Ga", 0.0005, 0.3334, 0.0574], ["N", 0.0, 0.5, 0.0719], ["N", 0.1667, 0.8333, 0.0719], ["N", 0.0, 0.0, 0.0719], ["N", 0.1667, 0.3333, 0.0719], ["N", 0.3333, 0.6667, 0.0719], ["N", 0.3333, 0.1667, 0.0719], ["N", 0.5, 0.5, 0.0719], ["N", 0.6667, 0.8333, 0.0719], ["N", 0.5, 0.0, 0.0719], ["N", 0.6667, 0.3333, 0.0719], ["N", 0.8333, 0.6667, 0.0719], ["N", 0.8333, 0.1667, 0.0719], ["Ga", 0.0, 0.5, 0.1154], ["Ga", 0.1667, 0.8333, 0.1154], ["Ga", 0.0, 0.0, 0.1154], ["Ga", 0.1667, 0.3333, 0.1154], ["Ga", 0.3333, 0.6667, 0.1154], ["Ga", 0.3333, 0.1667, 0.1154], ["Ga", 0.5, 0.5, 0.1154], ["Ga", 0.6667, 0.8333, 0.1154], ["Ga", 0.5, 0.0, 0.1154], ["Ga", 0.6667, 0.3333, 0.1154], ["Ga", 0.8333, 0.6667, 0.1154], ["Ga", 0.8333, 0.1667, 0.1154], ["N", 0.1667, 0.6667, 0.1297], ["N", 0.3333, 1.0, 0.1297], ["N", 0.1667, 0.1667, 0.1297], ["N", 0.3333, 0.5, 0.1297], ["N", 0.5, 0.8333, 0.1297], ["N", 0.5, 0.3333, 0.1297], ["N", 0.6667, 0.6667, 0.1297], ["N", 0.8333, 1.0, 0.1297], ["N", 0.6667, 0.1667, 0.1297], ["N", 0.8333, 0.5, 0.1297], ["N", 0.0, 0.8333, 0.1297], ["N", 1.0, 0.3333, 0.1297], ["Ga", 0.1667, 0.6667, 0.1732], ["Ga", 0.3333, 1.0, 0.1732], ["Ga", 0.1667, 0.1667, 0.1732], ["Ga", 0.3333, 0.5, 0.1732], ["Ga", 0.5, 0.8333, 0.1732], ["Ga", 0.5, 0.3333, 0.1732], ["Ga", 0.6667, 0.6667, 0.1732], ["Ga", 0.8333, 1.0, 0.1732], ["Ga", 0.6667, 0.1667, 0.1732], ["Ga", 0.8333, 0.5, 0.1732], ["Ga", 0.0, 0.8333, 0.1732], ["Ga", 1.0, 0.3333, 0.1732], ["N", 0.0, 0.5, 0.1874], ["N", 0.1667, 0.8333, 0.1874], ["N", 0.0, 0.0, 0.1874], ["N", 0.1667, 0.3333, 0.1874], ["N", 0.3333, 0.6667, 0.1874], ["N", 0.3333, 0.1667, 0.1874], ["N", 0.5, 0.5, 0.1874], ["N", 0.6667, 0.8333, 0.1874], ["N", 0.5, 0.0, 0.1874], ["N", 0.6667, 0.3333, 0.1874], ["N", 0.8333, 0.6667, 0.1874], ["N", 0.8333, 0.1667, 0.1874], ["Ga", 0.0, 0.5, 0.2309], ["Ga", 0.1667, 0.8333, 0.2309], ["Ga", 0.0, 0.0, 0.2309], ["Ga", 0.1667, 0.3333, 0.2309], ["Ga", 0.3333, 0.6667, 0.2309], ["Ga", 0.3333, 0.1667, 0.2309], ["Ga", 0.5, 0.5, 0.2309], ["Ga", 0.6667, 0.8333, 0.2309], ["Ga", 0.5, 0.0, 0.2309], ["Ga", 0.6667, 0.3333, 0.2309], ["Ga", 0.8333, 0.6667, 0.2309], ["Ga", 0.8333, 0.1667, 0.2309], ["N", 0.1667, 0.6667, 0.2451], ["N", 0.3333, 1.0, 0.2451], ["N", 0.1667, 0.1667, 0.2451], ["N", 0.3333, 0.5, 0.2451], ["N", 0.5, 0.8333, 0.2451], ["N", 0.5, 0.3333, 0.2451], ["N", 0.6667, 0.6667, 0.2451], ["N", 0.8333, 1.0, 0.2451], ["N", 0.6667, 0.1667, 0.2451], ["N", 0.8333, 0.5, 0.2451], ["N", 0.0, 0.8333, 0.2451], ["N", 1.0, 0.3333, 0.2451], ["H", 0.3333, 1.0, 0.2678], ["H", 0.1667, 0.1667, 0.2678], ["H", 0.3333, 0.5, 0.2678], ["H", 0.5, 0.8333, 0.2678], ["H", 0.6667, 0.6667, 0.2678], ["H", 0.6667, 0.1667, 0.2678], ["H", 0.8333, 0.5, 0.2678], ["H", 0.0, 0.8333, 0.2678], ["H", 1.0, 0.3333, 0.2678], ["Hf", 0.7049, 0.9205, 0.8071], ["O", 0.6882, 0.0705, 0.8419], ["O", 0.3358, 0.1631, 0.9575], ["N", 0.9794, 0.9831, 0.6658], ["Hf", 0.6647, 0.1635, 0.6901], ["Hf", 0.4911, 0.3401, 0.6935], ["O", 0.6, 0.2502, 0.776], ["O", 0.519, 0.996, 0.9552], ["Y", 0.3683, 0.2068, 0.7696], ["N", 0.165, 0.6967, 0.7787], ["N", 0.7428, 0.8228, 0.9046], ["O", 0.0594, 0.3708, 0.7692], ["O", 0.3181, 0.583, 0.7792], ["N", 0.6506, 0.3211, 0.6666], ["Hf", 0.2412, 0.8867, 0.8014], ["O", 0.7872, 0.6991, 0.8554], ["O", 0.2213, 0.7795, 0.7215], ["O", 0.6539, 0.7191, 0.7875], ["N", 0.3146, 0.6592, 0.6625], ["Hf", 0.5625, 0.8474, 0.9331], ["O", 0.0028, 0.5033, 0.9587], ["O", 0.0353, 0.8512, 0.7956], ["O", 0.1621, 0.9774, 0.7141], ["O", 0.0027, 0.8315, 0.9116], ["O", 0.8853, 0.9932, 0.7786], ["O", 0.4237, 0.4299, 0.7775], ["N", 0.6583, 0.4845, 0.7211], ["Hf", 0.9907, 0.8234, 0.6838], ["N", 0.2766, 0.5612, 0.7199], ["Hf", 0.701, 0.6749, 0.7436], ["Hf", 0.9044, 0.1508, 0.8589], ["O", 0.4651, 0.7387, 0.8938], ["O", 0.3334, 0.1604, 0.6681], ["N", 0.3903, 0.6777, 0.9537], ["Y", 0.0313, 0.2201, 0.9315], ["O", 0.352, 0.9853, 0.7651], ["O", 0.1429, 0.1915, 0.7712], ["Hf", 0.7201, 0.2571, 0.8194], ["O", 0.54, 0.5106, 0.9031], ["N", 0.8707, 0.9715, 0.8365], ["O", 0.2479, 0.5059, 0.831], ["O", 0.6723, 0.3315, 0.9613], ["O", 0.8642, 0.4293, 0.792], ["Y", 0.1504, 0.1515, 0.6942], ["Hf", 0.7557, 0.4165, 0.7534], ["Hf", 0.4572, 0.64, 0.6869], ["O", 0.9844, 0.0856, 0.8919], ["N", 0.1702, 0.8187, 0.6668], ["Hf", 0.0989, 0.5162, 0.8039], ["O", 0.8362, 0.6553, 0.6615], ["O", 0.5187, 0.8746, 0.7773], ["O", 0.3703, 0.9734, 0.8883], ["N", 0.8283, 0.6508, 0.9566], ["O", 0.9836, 0.4886, 0.6643], ["O", 0.7554, 0.4327, 0.8467], ["Hf", 0.2703, 0.3718, 0.8594], ["O", 0.8281, 0.6168, 0.7681], ["Hf", 0.2558, 0.4099, 0.7528], ["Hf", 0.3325, 0.9611, 0.6963], ["Hf", 0.8163, 0.4933, 0.6865], ["N", 0.5534, 0.7782, 0.8376], ["Y", 0.7112, 0.2056, 0.9279], ["O", 0.1053, 0.9403, 0.8524], ["O", 0.2263, 0.4001, 0.9003], ["O", 0.8067, 0.3429, 0.7181], ["O", 0.989, 0.1589, 0.7177], ["O", 0.6293, 0.8027, 0.6646], ["O", 0.7328, 0.0855, 0.7285], ["O", 0.793, 0.128, 0.6653], ["N", 0.8698, 0.8142, 0.7211], ["Hf", 0.3174, 0.063, 0.8548], ["Hf", 0.4636, 0.5954, 0.8099], ["O", 0.923, 0.3255, 0.837], ["Hf", 0.3412, 0.7384, 0.75], ["Hf", 0.9253, 0.1669, 0.7575], ["Hf", 0.5037, 0.909, 0.8661], ["O", 0.2044, 0.3601, 0.9601], ["O", 0.6283, 0.01, 0.9015], ["Hf", 0.1581, 0.6251, 0.6894], ["O", 0.5823, 0.29, 0.9064], ["N", 0.2705, 0.0905, 0.8102], ["Hf", 0.5652, 0.0497, 0.7557], ["O", 0.4944, 0.0178, 0.6653], ["O", 0.3429, 0.2384, 0.8731], ["Y", 0.3281, 0.9979, 0.9355], ["O", 0.8992, 0.2833, 0.8949], ["O", 0.6962, 0.8449, 0.9627], ["N", 0.484, 0.4886, 0.845], ["O", 0.8299, 0.5095, 0.9063], ["Hf", 0.5627, 0.369, 0.8683], ["O", 0.4993, 0.1597, 0.7174], ["O", 0.096, 0.6088, 0.8981], ["Hf", 0.6607, 0.4712, 0.9358], ["Hf", 0.6045, 0.6829, 0.8738], ["Y", 0.7845, 0.9463, 0.6973], ["Hf", 0.9286, 0.8868, 0.8754], ["Hf", 0.8603, 0.8394, 0.9409], ["O", 0.973, 0.6293, 0.7122], ["Hf", 0.3632, 0.5002, 0.9358], ["O", 0.0352, 0.6056, 0.8364], ["O", 0.3294, 0.3041, 0.7235], ["O", 0.8485, 0.176, 0.9578], ["Y", 0.8711, 0.637, 0.8174], ["O", 0.4706, 0.9136, 0.7203], ["O", 0.0007, 0.0253, 0.9585], ["Hf", 0.942, 0.4734, 0.8744], ["O", 0.3665, 0.9104, 0.8344], ["O", 0.5318, 0.2053, 0.8414], ["N", 0.4674, 0.4774, 0.6674], ["O", 0.511, 0.487, 0.9605], ["Hf", 0.0618, 0.0479, 0.8093], ["O", 0.1005, 0.2184, 0.8384], ["O", 0.5819, 0.7373, 0.7231], ["Hf", 0.0127, 0.6504, 0.9333], ["O", 0.745, 0.1262, 0.7861], ["O", 0.1654, 0.8158, 0.9579], ["Y", 0.0432, 0.7851, 0.748]]}, "structure_after_r2scan": {"lattice_angstrom": [[9.567, 5.524, 0.0], [-9.567, 5.524, 0.0], [0.0, 0.0, 44.994]], "sites_fractional": [["Ga", 0.9948, 0.4971, 0.6228], ["Ga", 0.1643, 0.8281, 0.6253], ["Ga", 0.9901, 0.9938, 0.6249], ["Ga", 0.1655, 0.3337, 0.6158], ["Ga", 0.327, 0.6668, 0.6224], ["Ga", 0.3316, 0.1619, 0.6261], ["Ga", 0.4924, 0.4939, 0.6259], ["Ga", 0.6565, 0.8261, 0.6242], ["Ga", 0.4947, 0.9976, 0.6242], ["Ga", 0.6585, 0.3274, 0.6244], ["Ga", 0.8276, 0.6631, 0.6205], ["Ga", 0.8228, 0.1559, 0.6248], ["N", 0.1585, 0.6619, 0.6081], ["N", 0.3284, 0.9974, 0.6099], ["N", 0.1635, 0.1631, 0.6108], ["N", 0.3315, 0.5, 0.6081], ["N", 0.4955, 0.8335, 0.6089], ["N", 0.4932, 0.3287, 0.61], ["N", 0.6583, 0.6605, 0.6094], ["N", 0.8251, 0.9933, 0.6095], ["N", 0.6624, 0.1638, 0.6095], ["N", 0.8267, 0.4933, 0.609], ["N", 0.998, 0.8315, 0.6092], ["N", 0.9926, 0.3262, 0.6104], ["Ga", 0.1658, 0.667, 0.5656], ["Ga", 0.3329, 0.9995, 0.5666], ["Ga", 0.1668, 0.1639, 0.5659], ["Ga", 0.3357, 0.5021, 0.565], ["Ga", 0.5002, 0.8344, 0.566], ["Ga", 0.4992, 0.3329, 0.5667], ["Ga", 0.665, 0.6661, 0.5661], ["Ga", 0.832, 0.9987, 0.5663], ["Ga", 0.6656, 0.1662, 0.5663], ["Ga", 0.832, 0.4986, 0.5657], ["Ga", 0.0008, 0.8333, 0.5662], ["Ga", 0.9969, 0.3323, 0.5654], ["N", 0.0, 0.5, 0.5516], ["N", 0.1667, 0.8333, 0.5516], ["N", 0.0, 0.0, 0.5516], ["N", 0.1667, 0.3333, 0.5516], ["N", 0.3333, 0.6667, 0.5516], ["N", 0.3333, 0.1667, 0.5516], ["N", 0.5, 0.5, 0.5516], ["N", 0.6667, 0.8333, 0.5516], ["N", 0.5, 0.0, 0.5516], ["N", 0.6667, 0.3333, 0.5516], ["N", 0.8333, 0.6667, 0.5516], ["N", 0.8333, 0.1667, 0.5516], ["Ga", 0.0, 0.5, 0.5081], ["Ga", 0.1667, 0.8333, 0.5081], ["Ga", 0.0, 0.0, 0.5081], ["Ga", 0.1667, 0.3333, 0.5081], ["Ga", 0.3333, 0.6667, 0.5081], ["Ga", 0.3333, 0.1667, 0.5081], ["Ga", 0.5, 0.5, 0.5081], ["Ga", 0.6667, 0.8333, 0.5081], ["Ga", 0.5, 0.0, 0.5081], ["Ga", 0.6667, 0.3333, 0.5081], ["Ga", 0.8333, 0.6667, 0.5081], ["Ga", 0.8333, 0.1667, 0.5081], ["N", 0.1667, 0.6667, 0.4939], ["N", 0.3333, 1.0, 0.4939], ["N", 0.1667, 0.1667, 0.4939], ["N", 0.3333, 0.5, 0.4939], ["N", 0.5, 0.8333, 0.4939], ["N", 0.5, 0.3333, 0.4939], ["N", 0.6667, 0.6667, 0.4939], ["N", 0.8333, 1.0, 0.4939], ["N", 0.6667, 0.1667, 0.4939], ["N", 0.8333, 0.5, 0.4939], ["N", 0.0, 0.8333, 0.4939], ["N", 1.0, 0.3333, 0.4939], ["Ga", 0.1667, 0.6667, 0.4504], ["Ga", 0.3333, 1.0, 0.4504], ["Ga", 0.1667, 0.1667, 0.4504], ["Ga", 0.3333, 0.5, 0.4504], ["Ga", 0.5, 0.8333, 0.4504], ["Ga", 0.5, 0.3333, 0.4504], ["Ga", 0.6667, 0.6667, 0.4504], ["Ga", 0.8333, 1.0, 0.4504], ["Ga", 0.6667, 0.1667, 0.4504], ["Ga", 0.8333, 0.5, 0.4504], ["Ga", 0.0, 0.8333, 0.4504], ["Ga", 1.0, 0.3333, 0.4504], ["N", 0.0, 0.5, 0.4362], ["N", 0.1667, 0.8333, 0.4362], ["N", 0.0, 0.0, 0.4362], ["N", 0.1667, 0.3333, 0.4362], ["N", 0.3333, 0.6667, 0.4362], ["N", 0.3333, 0.1667, 0.4362], ["N", 0.5, 0.5, 0.4362], ["N", 0.6667, 0.8333, 0.4362], ["N", 0.5, 0.0, 0.4362], ["N", 0.6667, 0.3333, 0.4362], ["N", 0.8333, 0.6667, 0.4362], ["N", 0.8333, 0.1667, 0.4362], ["Ga", 0.0, 0.5, 0.3927], ["Ga", 0.1667, 0.8333, 0.3927], ["Ga", 0.0, 0.0, 0.3927], ["Ga", 0.1667, 0.3333, 0.3927], ["Ga", 0.3333, 0.6667, 0.3927], ["Ga", 0.3333, 0.1667, 0.3927], ["Ga", 0.5, 0.5, 0.3927], ["Ga", 0.6667, 0.8333, 0.3927], ["Ga", 0.5, 0.0, 0.3927], ["Ga", 0.6667, 0.3333, 0.3927], ["Ga", 0.8333, 0.6667, 0.3927], ["Ga", 0.8333, 0.1667, 0.3927], ["N", 0.1667, 0.6667, 0.3785], ["N", 0.3333, 1.0, 0.3785], ["N", 0.1667, 0.1667, 0.3785], ["N", 0.3333, 0.5, 0.3785], ["N", 0.5, 0.8333, 0.3785], ["N", 0.5, 0.3333, 0.3785], ["N", 0.6667, 0.6667, 0.3785], ["N", 0.8333, 1.0, 0.3785], ["N", 0.6667, 0.1667, 0.3785], ["N", 0.8333, 0.5, 0.3785], ["N", 0.0, 0.8333, 0.3785], ["N", 1.0, 0.3333, 0.3785], ["H", 0.3333, 1.0, 0.3558], ["H", 0.1667, 0.1667, 0.3558], ["H", 0.3333, 0.5, 0.3558], ["H", 0.5, 0.8333, 0.3558], ["H", 0.6667, 0.6667, 0.3558], ["H", 0.6667, 0.1667, 0.3558], ["H", 0.8333, 0.5, 0.3558], ["H", 0.0, 0.8333, 0.3558], ["H", 1.0, 0.3333, 0.3558], ["Ga", 0.0054, 0.5013, 0.9992], ["Ga", 0.1698, 0.831, 0.9998], ["Ga", 0.0085, 0.0101, 0.0003], ["Ga", 0.1769, 0.3407, 0.0014], ["Ga", 0.3454, 0.6715, 0.9958], ["Ga", 0.339, 0.1712, 0.9985], ["Ga", 0.5058, 0.501, 0.0022], ["Ga", 0.6736, 0.8367, 0.0039], ["Ga", 0.5071, 0.0019, 0.9988], ["Ga", 0.6723, 0.3354, 0.0022], ["Ga", 0.8361, 0.664, 0.9995], ["Ga", 0.8396, 0.1691, 0.9991], ["N", 0.1761, 0.6674, 0.0131], ["N", 0.3384, 0.0007, 0.0128], ["N", 0.1745, 0.1724, 0.0145], ["N", 0.3417, 0.5069, 0.0146], ["N", 0.5049, 0.8369, 0.0142], ["N", 0.5041, 0.3336, 0.0152], ["N", 0.6723, 0.6677, 0.0152], ["N", 0.8408, 0.006, 0.0153], ["N", 0.6716, 0.1668, 0.0138], ["N", 0.8398, 0.5021, 0.0151], ["N", 0.0039, 0.8369, 0.0131], ["N", 0.006, 0.3353, 0.0138], ["Ga", 0.1685, 0.6665, 0.0567], ["Ga", 0.3342, 0.0002, 0.0567], ["Ga", 0.1679, 0.1674, 0.0577], ["Ga", 0.3344, 0.5019, 0.0576], ["Ga", 0.499, 0.8333, 0.0574], ["Ga", 0.4998, 0.3327, 0.058], ["Ga", 0.6677, 0.6663, 0.0582], ["Ga", 0.835, 0.0018, 0.0581], ["Ga", 0.6671, 0.1658, 0.0574], ["Ga", 0.8347, 0.5007, 0.0579], ["Ga", 0.0004, 0.8337, 0.057], ["Ga", 0.0005, 0.3337, 0.0573], ["N", 0.0, 0.5, 0.0719], ["N", 0.1667, 0.8333, 0.0719], ["N", 0.0, 0.0, 0.0719], ["N", 0.1667, 0.3333, 0.0719], ["N", 0.3333, 0.6667, 0.0719], ["N", 0.3333, 0.1667, 0.0719], ["N", 0.5, 0.5, 0.0719], ["N", 0.6667, 0.8333, 0.0719], ["N", 0.5, 0.0, 0.0719], ["N", 0.6667, 0.3333, 0.0719], ["N", 0.8333, 0.6667, 0.0719], ["N", 0.8333, 0.1667, 0.0719], ["Ga", 0.0, 0.5, 0.1154], ["Ga", 0.1667, 0.8333, 0.1154], ["Ga", 0.0, 0.0, 0.1154], ["Ga", 0.1667, 0.3333, 0.1154], ["Ga", 0.3333, 0.6667, 0.1154], ["Ga", 0.3333, 0.1667, 0.1154], ["Ga", 0.5, 0.5, 0.1154], ["Ga", 0.6667, 0.8333, 0.1154], ["Ga", 0.5, 0.0, 0.1154], ["Ga", 0.6667, 0.3333, 0.1154], ["Ga", 0.8333, 0.6667, 0.1154], ["Ga", 0.8333, 0.1667, 0.1154], ["N", 0.1667, 0.6667, 0.1297], ["N", 0.3333, 1.0, 0.1297], ["N", 0.1667, 0.1667, 0.1297], ["N", 0.3333, 0.5, 0.1297], ["N", 0.5, 0.8333, 0.1297], ["N", 0.5, 0.3333, 0.1297], ["N", 0.6667, 0.6667, 0.1297], ["N", 0.8333, 1.0, 0.1297], ["N", 0.6667, 0.1667, 0.1297], ["N", 0.8333, 0.5, 0.1297], ["N", 0.0, 0.8333, 0.1297], ["N", 1.0, 0.3333, 0.1297], ["Ga", 0.1667, 0.6667, 0.1732], ["Ga", 0.3333, 1.0, 0.1732], ["Ga", 0.1667, 0.1667, 0.1732], ["Ga", 0.3333, 0.5, 0.1732], ["Ga", 0.5, 0.8333, 0.1732], ["Ga", 0.5, 0.3333, 0.1732], ["Ga", 0.6667, 0.6667, 0.1732], ["Ga", 0.8333, 1.0, 0.1732], ["Ga", 0.6667, 0.1667, 0.1732], ["Ga", 0.8333, 0.5, 0.1732], ["Ga", 0.0, 0.8333, 0.1732], ["Ga", 1.0, 0.3333, 0.1732], ["N", 0.0, 0.5, 0.1874], ["N", 0.1667, 0.8333, 0.1874], ["N", 0.0, 0.0, 0.1874], ["N", 0.1667, 0.3333, 0.1874], ["N", 0.3333, 0.6667, 0.1874], ["N", 0.3333, 0.1667, 0.1874], ["N", 0.5, 0.5, 0.1874], ["N", 0.6667, 0.8333, 0.1874], ["N", 0.5, 0.0, 0.1874], ["N", 0.6667, 0.3333, 0.1874], ["N", 0.8333, 0.6667, 0.1874], ["N", 0.8333, 0.1667, 0.1874], ["Ga", 0.0, 0.5, 0.2309], ["Ga", 0.1667, 0.8333, 0.2309], ["Ga", 0.0, 0.0, 0.2309], ["Ga", 0.1667, 0.3333, 0.2309], ["Ga", 0.3333, 0.6667, 0.2309], ["Ga", 0.3333, 0.1667, 0.2309], ["Ga", 0.5, 0.5, 0.2309], ["Ga", 0.6667, 0.8333, 0.2309], ["Ga", 0.5, 0.0, 0.2309], ["Ga", 0.6667, 0.3333, 0.2309], ["Ga", 0.8333, 0.6667, 0.2309], ["Ga", 0.8333, 0.1667, 0.2309], ["N", 0.1667, 0.6667, 0.2451], ["N", 0.3333, 1.0, 0.2451], ["N", 0.1667, 0.1667, 0.2451], ["N", 0.3333, 0.5, 0.2451], ["N", 0.5, 0.8333, 0.2451], ["N", 0.5, 0.3333, 0.2451], ["N", 0.6667, 0.6667, 0.2451], ["N", 0.8333, 1.0, 0.2451], ["N", 0.6667, 0.1667, 0.2451], ["N", 0.8333, 0.5, 0.2451], ["N", 0.0, 0.8333, 0.2451], ["N", 1.0, 0.3333, 0.2451], ["H", 0.3333, 1.0, 0.2678], ["H", 0.1667, 0.1667, 0.2678], ["H", 0.3333, 0.5, 0.2678], ["H", 0.5, 0.8333, 0.2678], ["H", 0.6667, 0.6667, 0.2678], ["H", 0.6667, 0.1667, 0.2678], ["H", 0.8333, 0.5, 0.2678], ["H", 0.0, 0.8333, 0.2678], ["H", 1.0, 0.3333, 0.2678], ["Hf", 0.7047, 0.9231, 0.8072], ["O", 0.6868, 0.0747, 0.8422], ["O", 0.3369, 0.1638, 0.9584], ["N", 0.9766, 0.9854, 0.6663], ["Hf", 0.6621, 0.1639, 0.6905], ["Hf", 0.4896, 0.3417, 0.6938], ["O", 0.6005, 0.2549, 0.7761], ["O", 0.5173, 0.9981, 0.9557], ["Y", 0.3685, 0.2105, 0.7696], ["N", 0.1638, 0.7006, 0.7787], ["N", 0.7402, 0.8238, 0.9052], ["O", 0.0566, 0.3725, 0.7695], ["O", 0.3144, 0.5852, 0.7793], ["N", 0.6495, 0.3227, 0.667], ["Hf", 0.2403, 0.8904, 0.8016], ["O", 0.7862, 0.7018, 0.856], ["O", 0.221, 0.7829, 0.7216], ["O", 0.6535, 0.7227, 0.7879], ["N", 0.3113, 0.6578, 0.6629], ["Hf", 0.5645, 0.8519, 0.9331], ["O", 0.0022, 0.5085, 0.9589], ["O", 0.0332, 0.8536, 0.7961], ["O", 0.1583, 0.9782, 0.7143], ["O", 0.0036, 0.8369, 0.9122], ["O", 0.8855, 0.9975, 0.7789], ["O", 0.4238, 0.4342, 0.7775], ["N", 0.6566, 0.4852, 0.7213], ["Hf", 0.9883, 0.8265, 0.6844], ["N", 0.2752, 0.564, 0.7202], ["Hf", 0.6975, 0.6751, 0.7439], ["Hf", 0.9024, 0.1534, 0.8593], ["O", 0.4646, 0.743, 0.8943], ["O", 0.3307, 0.1593, 0.6683], ["N", 0.3927, 0.681, 0.9542], ["Y", 0.0296, 0.225, 0.9313], ["O", 0.3515, 0.9885, 0.7653], ["O", 0.1437, 0.1965, 0.7717], ["Hf", 0.7198, 0.2608, 0.8196], ["O", 0.536, 0.5126, 0.9034], ["N", 0.8692, 0.9747, 0.837], ["O", 0.2448, 0.5086, 0.8314], ["O", 0.6716, 0.3368, 0.9613], ["O", 0.8638, 0.4334, 0.7923], ["Y", 0.1487, 0.1544, 0.6949], ["Hf", 0.7564, 0.4194, 0.7535], ["Hf", 0.4543, 0.6395, 0.6871], ["O", 0.9794, 0.0864, 0.8926], ["N", 0.1673, 0.8195, 0.6673], ["Hf", 0.0971, 0.5199, 0.8039], ["O", 0.8356, 0.6574, 0.6617], ["O", 0.5165, 0.8768, 0.7776], ["O", 0.372, 0.9792, 0.8886], ["N", 0.8272, 0.655, 0.9568], ["O", 0.9823, 0.4902, 0.6645], ["O", 0.7547, 0.4362, 0.8469], ["Hf", 0.2683, 0.3747, 0.8594], ["O", 0.8256, 0.6194, 0.7682], ["Hf", 0.2545, 0.4125, 0.7533], ["Hf", 0.3304, 0.9645, 0.6966], ["Hf", 0.8161, 0.4955, 0.6867], ["N", 0.5527, 0.7819, 0.8379], ["Y", 0.7102, 0.2106, 0.9275], ["O", 0.1054, 0.946, 0.853], ["O", 0.2242, 0.4021, 0.9004], ["O", 0.8051, 0.3449, 0.718], ["O", 0.9875, 0.1618, 0.7179], ["O", 0.6268, 0.8019, 0.6647], ["O", 0.7316, 0.0882, 0.7289], ["O", 0.7897, 0.1286, 0.6654], ["N", 0.8659, 0.8155, 0.7213], ["Hf", 0.3169, 0.0665, 0.855], ["Hf", 0.4616, 0.5999, 0.81], ["O", 0.9218, 0.3288, 0.8374], ["Hf", 0.3402, 0.7409, 0.75], ["Hf", 0.923, 0.1699, 0.7577], ["Hf", 0.5032, 0.913, 0.8661], ["O", 0.2045, 0.364, 0.9602], ["O", 0.6286, 0.0145, 0.9017], ["Hf", 0.1556, 0.6267, 0.69], ["O", 0.5833, 0.2964, 0.9063], ["N", 0.2696, 0.0935, 0.8103], ["Hf", 0.5641, 0.0519, 0.7562], ["O", 0.4922, 0.0183, 0.6654], ["O", 0.3422, 0.2423, 0.8731], ["Y", 0.3262, 0.0005, 0.9353], ["O", 0.8992, 0.2887, 0.8955], ["O", 0.6979, 0.8511, 0.9631], ["N", 0.4824, 0.4927, 0.8452], ["O", 0.8302, 0.5148, 0.9065], ["Hf", 0.5609, 0.3727, 0.8679], ["O", 0.4963, 0.1623, 0.7174], ["O", 0.0957, 0.6139, 0.898], ["Hf", 0.6592, 0.4757, 0.9356], ["Hf", 0.602, 0.6856, 0.874], ["Y", 0.7808, 0.947, 0.6979], ["Hf", 0.9276, 0.8891, 0.8754], ["Hf", 0.8611, 0.845, 0.941], ["O", 0.9714, 0.6297, 0.7129], ["Hf", 0.3625, 0.5036, 0.9354], ["O", 0.0335, 0.6095, 0.8364], ["O", 0.3288, 0.3076, 0.7237], ["O", 0.8466, 0.1801, 0.9579], ["Y", 0.8686, 0.6401, 0.8174], ["O", 0.471, 0.9193, 0.7204], ["O", 0.0012, 0.031, 0.959], ["Hf", 0.9412, 0.4781, 0.8744], ["O", 0.3645, 0.913, 0.8347], ["O", 0.5314, 0.209, 0.8413], ["N", 0.462, 0.4759, 0.6674], ["O", 0.5092, 0.4888, 0.9607], ["Hf", 0.0606, 0.0518, 0.8096], ["O", 0.0987, 0.2203, 0.8389], ["O", 0.5774, 0.7372, 0.7236], ["Hf", 0.0121, 0.6549, 0.933], ["O", 0.7438, 0.1291, 0.7863], ["O", 0.1655, 0.8185, 0.9583], ["Y", 0.0419, 0.7885, 0.7485]]}, "definitions": "The barrier for holes is the channel's valence edge less the insulator's, and that for electrons is the insulator's conduction edge less the channel's. By our own rule, the glass's valence edge passes over one filled level for every 20 anions, which in oxides usually puts it 0.2 to 0.7 eV under the highest, and with nitrogen can put it further. Its conduction edge passes over up to as many empty levels that are spread over fewer than ten atoms.", "run_times": ["r²SCAN and HSE06 on the channel's crystal (4 atoms): 11 s on 16 vCPUs (Intel Xeon).", "melt, quench and vibrations of the glass with PET-MAD, 6 runs (101 atoms): 1,137 to 1,659 s each on 4 vCPUs (AMD EPYC, Intel Xeon).", "r²SCAN relaxation of the glass in the DFT code, 6 runs (101 atoms): 248 to 1,466 s each on 16 vCPUs (Intel Xeon).", "levels of the glass in the DFT code, once with HSE06 and twice with dielectric-dependent PBE0, 6 runs (101 atoms): 626 to 1,851 s each on 16 vCPUs (Intel Xeon).", "melt and quench of the insulator on the channel with PET-MAD, 10 runs (285 atoms): 1,179 to 1,441 s each on 16 vCPUs (AMD EPYC, Intel Xeon).", "r²SCAN relaxation of the stack in the DFT code, 10 runs (375 atoms): 516 to 1,378 s each on 16 vCPUs (Intel Xeon)."]}